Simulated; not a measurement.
{"film": "amorphous In–Ga–Zn oxide (In:Ga:Zn = 2:1:3)", "defect": "an oxygen vacancy", "method": "Plane-wave PAW DFT in VASP 6.6.1, with the potentials In_d, Ga_d_GW, Zn, O and H, at 450 eV, in a periodic amorphous cell of about 72 metal atoms, made self-consistent at the one k-point (¼, ¼, ¼). Each run begins with a rough one in PBEsol, which in a charged cell gives a BRMIX warning, as it starts from neutral atoms. Every run is a single point at a structure that r²SCAN relaxed in our DFT code, in a cell that a learned potential had quenched. A defect's structure is a minimum from a search about one site. It needn't be the lowest there, nor its charge the stable one. The cell has one defect for about 100 O, and a uniform background cancels any charge. Its O are matched to the perfect film's by the least movement, which also names any vacant site, and a distance from the defect is from the nearest of that site and its H. r²SCAN and LAK are meta-GGAs, and HSE06 is a screened hybrid. A shift is a core electron's binding energy, as XPS sees it, less its element's mean in the perfect cell. An initial-state shift has no hole, and is that of the depth of r²SCAN's 1s level, for the metals too. A shift with the hole comes from the cost in total energy of taking an electron from one atom's O 1s, In 3d, Ga 2p or Zn 2p shell and out of the cell, while the valence electrons relax, without spin, and the atoms and the other core electrons are held. That cost less the 1s level's depth is set against its mean over eight O, or two atoms of that metal, drawn at random from the perfect cell, and the difference is added to the initial-state shift. A defect's cell is aligned with the perfect one on the levels of the half of the atoms that lie furthest from the defect. The atoms described are any hydroxyl's O, the nearest metal to any H on metal and, where electrons are trapped, the nearby metal or pair of metals whose spheres gain most s electrons in r²SCAN. Beside an H, those must also match the metals that hold the electrons in our DFT code. If that leaves no O or no metal, the most changed one is added, which is that within 4 Å whose 1s level the defect moves most, up or down. In, Ga and Zn count as bonded to O within 2.65, 2.35 and 2.5 Å, and to H within 2.45, 2.2 and 2.25, and H to O within 1.3.", "film's_making": "The film is modelled by 7 cubic, periodic and stoichiometric cells of 162 atoms, with no surface and no hydrogen of their own. A learned potential cooled each from a melt, at 10 K/ps from 1,900 to 700 K, at no pressure. 3 more of this film's cells were dropped for beginning to crystallise. r²SCAN relaxed the cells to zero pressure, though a cube keeps a shear stress of about 1 GPa, and aged them: it put a vacancy (neutral, and +2) or a proton at each O, or a hydride beside each metal atom, relaxed, undid that and relaxed again, and kept any form that was over 0.04 eV lower with no O–O or metal–metal bond. A wider search can still find lower ones. A sputtered or ALD film isn't made so, and its structure may differ.", "known_errors": "An initial-state shift can have the wrong sign beside a defect: in our first 450 or so defects, r²SCAN's hole added 0.4 to 1.0 eV at a hydroxyl, and took 0.3 to 1.0 eV from a metal with trapped electrons, 0.2 ± 0.1 from a hydride's metal and 0.1 ± 0.2 from an O beside a vacancy. Beside a charged defect that was alone, with no free carriers, the shifts would be roughly 0.2 eV higher for each positive charge and lower for each negative one, which can be 100% of them, and that isn't added. The few drawn atoms leave the zero of the shifts with a hole unsure by about 0.04 eV, or 8% of a shift of 0.5 eV. In five defects' cells, a cutoff of 600 eV or four k-points moved r²SCAN's shifts by at most 0.01 eV, or 2% of their mean size. Between gases, such shifts were within about 5% of those of PySCF with all electrons, though each metal had only two or three gases. No larger cell was tried, and no second code has repeated a film.", "lab_check": "Against hydroxyls' measured O 1s shifts in eight crystalline hydroxides and oxyhydroxides, r²SCAN's were 14% (0.16 eV) off on average, mostly too small, which passes our bar of 25%. LAK's and HSE06's were 12% off. In amorphous InGaZnO₄, ZnGa₂O₄ and ZnAl₂O₄, seven separations of O 1s from a metal's line, less the same in that metal's own oxide, were 92% (0.23 eV) off in r²SCAN, which misses that bar, though the sources themselves scatter by 0.1 to 0.3 eV. The shifts of metal–metal bonds in GaSe and InSe had the right sign and were 33% too small, but are too few for a test. No shift at a vacancy or a hydride was checked.", "series": "XPS shifts: oxygen vacancies in amorphous In–Ga–Zn oxide (In:Ga:Zn = 2:1:3)", "cell": {"name": "cell 6, site 136", "atoms_with_no_defect": "In24 Ga12 Zn36 O90", "side_Å": 12.56, "film's_density_g/cm³": 6.06}, "charge": "+2", "metals_about_the_vacant_site_in_the_perfect_film": "In3Ga", "atoms_within_4_Å_of_the_defect_or_described_below,_by_their_numbers_in_this_cell,_xyz_in_Å": "the vacant site: 0.00 0.00 0.00; O 95: -0.53 -1.74 -1.25; In 2: -0.44 -0.58 2.09; In 4: -2.15 -0.35 -0.81; O 131: 1.57 0.15 1.71; O 124: 1.29 0.66 -1.95; In 0: 0.91 2.08 0.98; O 74: -0.88 1.43 1.98; Ga 24: 0.97 -1.12 -2.15; O 137: -0.14 2.63 -0.71; O 147: -2.26 -1.27 1.22; O 75: 0.51 -2.43 1.62; O 91: -1.44 0.49 -2.63; Ga 26: -0.18 1.87 -2.43; O 76: -2.89 1.44 0.02; In 18: 2.50 -1.75 1.35; O 133: 2.39 -2.12 -1.39; Zn 50: 3.04 1.32 -1.39; O 100: 2.96 2.12 0.37; In 8: -0.95 -3.71 -0.96; In 19: -2.03 3.41 -0.23", "atoms": [{"line": "O 1s of atom 95", "is": "the most changed O within 4 Å", "neighbours_(and_how_many_O_each_metal_has)": "Ga at 1.85 Å (4 O), In at 2.03 Å (4 O), In at 2.18 Å (5 O)", "from_the_defect_Å": 2.21, "in_the_perfect_film": "Ga at 1.84 Å (4 O), In at 2.01 Å (4 O), In at 2.31 Å (6 O)", "moved_from_there_Å": 0.5, "initial-state_shift_in_r²SCAN_eV": 0.4, "of_which_the_change_from_the_perfect_film_eV": 0.33, "shift_with_the_hole_eV": {"r²SCAN": 0.46, "LAK": 0.51, "HSE06": 0.51}}, {"line": "In 3d of atom 4", "is": "the most changed metal within 4 Å", "neighbours": "O at 2.05, 2.11, 2.13, 2.18 and 2.23 Å; nearest metal Zn at 3.22 Å", "from_the_defect_Å": 2.33, "in_the_perfect_film": "O at 2.06, 2.17, 2.19, 2.21, 2.29 and 2.31 Å; nearest metal Ga at 3.00 Å", "moved_from_there_Å": 0.12, "initial-state_shift_in_r²SCAN_eV": 0.1, "of_which_the_change_from_the_perfect_film_eV": 0.24, "shift_with_the_hole_eV": {"r²SCAN": 0.11, "LAK": 0.1, "HSE06": 0.12}}], "other_atoms_within_4_Å": {"columns": "the atom (and its neighbours), its distance from the defect in Å, its initial-state shift in r²SCAN, and the change in that from the perfect film, in eV", "rows": ["In 2 (5 O, was 6 O) 2.21 -0.15 0.19", "O 131 (In3Zn, was In3Zn2) 2.33 -0.26 0.14", "O 124 (Ga2Zn) 2.43 -0.13 -0.05", "In 0 (5 O, was 6 O) 2.47 -0.31 -0.12", "O 74 (In3, was In3Zn) 2.60 -0.61 -0.12", "Ga 24 (4 O) 2.61 0.12 -0.08", "O 137 (In2Ga) 2.73 -0.16 0.06", "O 147 (In3Zn) 2.86 0.20 0.14", "O 75 (In3) 2.97 -0.20 0.04", "O 91 (In2Ga) 3.04 -0.36 0.06", "Ga 26 (5 O) 3.07 -0.28 -0.06", "O 76 (In4) 3.23 0.15 -0.09", "In 18 (5 O, was 6 O) 3.34 -0.17 0.00", "O 133 (Ga2Zn, was InGa2Zn) 3.49 0.73 -0.23", "Zn 50 (4 O) 3.59 -0.12 -0.03", "O 100 (In2Zn2) 3.66 -0.09 0.23", "In 8 (4 O) 3.95 0.64 0.11", "In 19 (6 O) 3.98 0.10 -0.03"]}, "initial-state_shifts_in_r²SCAN_of_the_cell's_89_O": {"mean_change_from_the_perfect_film_of_the_11_within_4_Å_eV": 0.05, "greatest_eV": {"here": 0.76, "at_the_same_sites_in_the_perfect_film": 0.96}, "number_over_+0.8_eV": {"here": 0, "at_the_same_sites_in_the_perfect_film": 1}}, "rough_addition_to_the_shifts_beside_the_defect_if_it_were_alone,_with_no_background_or_free_carriers,_as_a_point_charge_in_the_film's_calculated_static_permittivity_eV": 0.37, "mean_seconds_for_one_hole_on_16_vCPUs,_with_the_last_two_starting_from_r²SCAN's_orbitals": {"the start in PBEsol": 284, "r²SCAN": 500, "LAK": 608, "HSE06": 2700}, "run_times": ["r²SCAN ground state, with core levels and field gradients, in VASP, 2 runs (161 to 162 atoms): 612 to 776 s each on 16 vCPUs (AMD EPYC, Intel Xeon).", "single points with a core hole in r²SCAN, then LAK, then HSE06, in VASP, 2 runs (161 atoms): 3,735 to 4,454 s each on 16 vCPUs (AMD EPYC).", "LAK ground state, with core levels and field gradients, in VASP (161 atoms): 943 s on 16 vCPUs (AMD EPYC).", "HSE06 ground state, with core levels and field gradients, in VASP (161 atoms): 4,071 s on 16 vCPUs (AMD EPYC)."]}